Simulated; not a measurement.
{"formula": "CoNi7", "space_group": "P-6m2", "property": "surface energy and work function", "of": {"face": "(1 0 -1 1)", "terminations": ["2 Ni, with 2 Ni at 0.98 Å and CoNi at 1.46 Å beneath it as cut", "2 Ni, with CoNi at 0.98 Å beneath it as cut"]}, "method": {"name": "r²SCAN on a slab", "program": "dft", "known_error": "In our r²SCAN tests on four faces of Fe and Ni, work functions were 0.25 to 1.0 eV too low, and Fe's mean surface energy matched measurement; other magnets' are untested."}, "notes": ["The slab was started in the crystal's magnetic order, and no other was tried at the face.", "The surface stress is rough: in our test on one face of a metal, it went from 0.8 to 1.9 N/m with the mesh and the thickness.", "The moments are sizes, for each element's outermost atoms, however deep those lie. Each is within a sphere whose radius is about 0.4 of its atom's shortest bond, so a change in that bond at the face changes the value by that alone.", "The cut breaks 52.0 Ni–Ni (2.46 to 2.47 Å) and 17.3 Co–Ni (2.46 to 2.47 Å) bonds per nm², for the two new faces together.", "The slab's two sides differ, so its energy and stress are their means, and any pair of numbers is in the order of the terminations.", "The slab is bare and stoichiometric. A learned potential (PET-OMat) chose its cut and starting positions, from which r²SCAN relaxed it, with its middle held. A reconstruction may have been missed, and no other thickness was tried.", "The remaining notes are on the crystal's structure and ground state.", "r²SCAN puts the magnetic metals Cr, Fe and Co too low in energy beside many of their compounds, so one that has been made can seem unstable, most of all where that element is among its competing phases.", "r²SCAN can give a metal moments that are too large, or that the real one lacks, and can choose the wrong order."], "caution": "The crystal's structure or ground state is in some doubt; see the notes after the results.", "structure": {"cell": {"a": 4.915, "c": 4.034}, "sites": [["Co", "1a", 0, 0, 0], ["Ni", "1d", "1/3", "2/3", 0.5], ["Ni", "3j", 0.4999, 0.5001, 0], ["Ni", "3k", 0.8335, 0.1665, 0.5]], "relaxed_in": "r²SCAN", "starting_structure": "a calculated one from the Alexandria database", "slab": {"atoms": 32, "thickness_A": 11.7, "surface_cell": {"a": 4.92, "b": 6.36, "gamma": 67.3}}}, "values": {"mean_surface_energy_J_per_m2": 2.45, "work_function_eV": [4.53, 4.46], "mean_tensile_surface_stress_averaged_over_directions_N_per_m": 1.9, "outer_atoms_move_out_from_slab_middle_A": [{"Ni": -0.14}, {"Ni": -0.13}], "moment_within_spheres_of_topmost_atoms_μB": [{"Ni": 0.91, "Co": 2.12}, {"Ni": 0.9, "Co": 2.11}], "their_moment_within_spheres_in_the_crystal_μB": [{"Ni": 0.8, "Co": 2.07}, {"Ni": 0.8, "Co": 2.07}]}, "ground_state": {"method": "r²SCAN", "program": "dft", "energy_above_hull_meV_per_atom": 46, "magnetic_order": "ferromagnetic"}, "notes_on_the_results": {"notes": ["Another cut of this face gives 2.46 J/m², as the mean of its two sides.", "The remaining notes are on the crystal's structure and ground state.", "Another structure of this formula, one from Alexandria in space group Fm-3m, lies 35 meV per atom below the crystal."]}, "run_times": {"this_property": ["The learned potential PET-OMat, first guess at the structure, which DFT may not use (8 atoms): 9 s on 4 vCPUs (Intel Xeon).", "The learned potential PET-OMat, screening and relaxations of candidate slabs, 3 runs (at most 96 atoms): from 49 s (1 face) to 2.0 min (12 faces) on 16 vCPUs (AMD EPYC), summing to 4.5 min.", "r²SCAN relaxation in a fixed cell, 5 runs (spin-polarised, cell with vacuum): from 74 s (24 atoms, 64 k-points, 5 steps) to 6.3 min (32 atoms, 64 k-points, 5 steps) on 16 vCPUs (Intel Xeon), summing to 16 min.", "r²SCAN single point, 8 runs (spin-polarised): from 38 s (8 atoms, 2,057 k-points) to 8.2 min (32 atoms, 121 k-points, cell with vacuum) on 16 vCPUs (Intel Xeon), summing to 25 min.", "Together these used 12 vCPU-hours.", "These runs were for 5 cuts of its faces together."]}}